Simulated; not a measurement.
{"formula": "Sc2Mg3Hf2", "space_group": "Cmmm", "property": "Bader charges", "method": {"name": "r²SCAN, with Bader's analysis of the density", "program": "our DFT code", "known_error": "In our tests on over 100 crystals, our DFT code's and VASP's mean charges of an element differed by 0.01 e in the median, and by about 0.3 e at most, in perchlorates, where our DFT code's match a calculation with all the electrons."}, "notes": ["Sites are numbered by element in the order of the structure's list, and are given only where an element's atoms differ by 0.05 e or more.", "A Bader charge is not an oxidation state: in a salt it's usually smaller, and in an alloy it also counts how the atoms share the space.", "Our own script averages the atoms' charges, and gives any maximum of the density on a bond between two like atoms of a non-metal or metalloid to those atoms.", "Electrons between the atoms, as in an electride, count as an atom's unless the density has a maximum there.", "The values leave out spin–orbit coupling."], "values": {"mean_charges_e": {"Sc": 1.16, "Mg": 0.11, "Hf": -1.33}, "charges_of_unlike_sites_e": {"Mg1": -0.17, "Mg2": 0.25}, "mean_basin_volumes_Å3": {"Sc": 15.2, "Mg": 22.4, "Hf": 33.1}}, "structure": {"cell": {"a": 4.93, "b": 21.323, "c": 3.114}, "sites": [["Sc", "4i", 0, 0.1523, 0], ["Mg", "2a", 0, 0, 0], ["Mg", "4j", 0, 0.4256, 0.5], ["Hf", "4j", 0, 0.2796, 0.5]], "relaxed_in": "r²SCAN", "starting_structure": "a calculated one from the Alexandria database"}, "ground_state": {"method": "r²SCAN", "program": "our DFT code", "energy_above_hull_meV_per_atom": 62, "magnetic_order": "none"}, "run_times": {"this_property": ["Our DFT code, r²SCAN single point with Bader charges (7 atoms, 576 k-points): 33 s on 4 vCPUs (AMD EPYC)."]}}